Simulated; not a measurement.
{"formula": "GaS", "space_group": "P6_3/mmc", "property": "relaxed structure and ground state", "method": {"name": "r²SCAN", "program": "dft", "in_general": "The crystal is relaxed with density functional theory in a plane-wave PAW code, using r²SCAN, a meta-GGA functional, with spin. DFT starts from a learned potential's guess (PET-MAD or PET-OMat) where that lies near the starting structure, and from the starting structure too where the guess goes far. A few collinear magnetic orders are tried wherever a moment survives, and the relaxation keeps the starting symmetry unless such an order lowers it. All this is at 0 K, for perfectly ordered crystals, without zero-point energy, spin–orbit coupling, a Hubbard U or long-range dispersion forces."}, "structure": {"cell": {"a": 3.594, "c": 16.127}, "sites": [["Ga", "4f", "1/3", "2/3", 0.1742], ["S", "4f", "1/3", "2/3", 0.6081]], "relaxed_in": "r²SCAN", "starting_structure": "a measured one from the Crystallography Open Database", "before_relaxation": {"space_group": "P6_3/mmc", "cell": {"a": 3.585, "c": 15.5}, "sites": [["Ga", "4f", "1/3", "2/3", 0.17], ["S", "4f", "1/3", "2/3", 0.6]]}}, "values": {"volume_Å3_per_atom": 22.56, "density_g_per_cm3": 3.75, "formation_energy_eV_per_atom": -0.777, "cohesive_energy_eV_per_atom": 3.67, "band_gap_eV": 2.12, "least_direct_gap_eV": 2.36, "magnetic_order": "none"}, "measured": ["Measured at an unlisted temperature: a = 3.585 Å and c = 15.500 Å (Wyckoff, Crystal Structures, volume 1, 1963; COD 9008966). The relaxed volume is 4.6% larger. In the measured cell, the relaxed fractional coordinates put every atom within 0.13 Å of its measured place."], "notes_on_the_results": {"notes": ["Relaxed GaS: space group P6_3/mmc, 8 atoms in the primitive cell, 22.56 Å³ per atom, 3.75 g/cm³", "Neighbours: Ga has 3 S at 2.33 Å and 1 Ga at 2.44 Å [GaS₃, with angles of 101°]. S has 3 Ga at 2.33 Å.", "The strongest bonds, judged by their lengths, form layers, and the shortest contact between those is S–S at 4.06 Å.", "Formation energy: −0.777 eV per atom, from α-Ga (space group Cmce) and orthorhombic S₈ (space group Fddd).", "Magnetism: no moments survive from a start with parallel spins.", "Band gap (r²SCAN): 2.12 eV, indirect, from Γ to M. The least direct gap is 2.36 eV, at Γ."]}, "run_times": {"this_calculation": ["r²SCAN single point (8 atoms, 98 k-points, spin-polarised): 9 s on 4 vCPUs (Intel Xeon).", "r²SCAN relaxation, 2 runs (8 atoms): 17 s (363 k-points, 4 steps) and 21 s (98 k-points, 9 steps) on 4 vCPUs (Intel Xeon).", "r²SCAN single point with band energies, 2 runs (8 atoms, 98 k-points): 3 s (bands at 8 k-points) and 5 s (bands at 53 k-points) on 4 vCPUs (Intel Xeon).", "Together these used 3.7 vCPU-minutes."]}}